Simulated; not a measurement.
{"material": "amorphous Zn₆₁In₃₉ oxide", "family": "amorphous oxide semiconductors", "design": {"base": "Zn", "second": "In", "second_percent": 39, "third": null, "third_percent": 0, "fourth": null, "fourth_percent": 0}, "nominal_atomic_percent": {"In": 17.77, "O": 54.44, "Zn": 27.79}, "method": "One cell of this glass, which learned potentials quenched from the melt and DFT then relaxed. One cell's values scatter about the glass's. Springs kept the hot anions from pairing. So fast a quench leaves more disorder than a real glass has, and the composition may really crystallise or unmix. VASP then calculated the cells in r²SCAN+rVV10 at one k-point, without spin. A cell counts as relaxed if no force is over 0.15 eV/Å. A learned potential proposes how the ions follow a strain or a field, and directions in which it slides are pinned. That can leave one cell's modulus a fifth too high. The moduli are Voigt's averages, an upper bound. Neighbours are counted within 1.32 times the cation's usual distance to its three nearest anions, and their means are over the cations. The mean bond length averages each kind of bond's median. The formation energy is from the elements' crystals and molecules, whose runs had their own cutoff and k-meshes, with no correction. The electrons' responses are plain r²SCAN's. ε∞ is from our DFT code, by perturbation theory on a 3×3×3 mesh, with the cells as VASP had relaxed them. The ions' part of κ is VASP's, with Born charges from a finite field at one k-point. The spectrum is VASP's, of independent electrons on a 3×3×3 mesh, with the empty bands raised by HSE06's shift. Tauc's line is fitted where α is 30,000 to 200,000 per cm, and no gap is given where it ends well below the cells' lowest transitions. The index is at 633 nm, from our DFT code's ε∞, with that spectrum's dispersion.", "check_against_measurements": {"summary": "Against measurements on dense films and bulk glasses of oxides and oxynitrides, this method's mean error, and its root-mean-square error in a change, were: density 1% low and 5% (45 cases); Young's modulus 18% low and 21% (29 cases); index 1% high and 3% (34 cases); dielectric constant κ 3% low and 37% (76 cases); Tauc gap 13% low and 23% (31 cases, and 1 with no value). Over amorphous materials of all sorts, they were 1% high and 2% for 50 bond lengths, and 1% high and 13% for 53 coordination numbers. No formation energy or thermal conductivity was compared. Those cases had ε∞ from VASP's finite field at one k-point, so the index and κ with our DFT code's ε∞ haven't been compared with measurements.", "properties": {"density": {"bar": "met", "least_change_taken_as_resolved": "12%"}, "Young's modulus": {"bar": "missed, with an error in a change of 21% (23% among films), against a bar of 11% and 64% for predicting no change", "least_change_taken_as_resolved": "26%"}, "refractive index": {"bar": "missed, with an error in a change of 4.1% among films, against a bar of 3.5% and 19% for predicting no change", "least_change_taken_as_resolved": "7%"}, "dielectric constant κ": {"bar": "missed, with an error in a change of 37% (45% among films), against a bar of 15% and 90% for predicting no change", "least_change_taken_as_resolved": "57%"}, "mean bond length": {"bar": "missed, with an error in a change of 2.7% among films, against a bar of 2% and 22% for predicting no change", "least_change_taken_as_resolved": "4%"}, "mean coordination number": {"bar": "missed, with an error in a change of 13% (15% among films), against a bar of 10% and 69% for predicting no change", "least_change_taken_as_resolved": "17%"}}}, "atoms_in_the_cell": {"In": 18, "O": 55, "Zn": 28}, "density_g_per_cm3": 6.208, "youngs_modulus_gpa": 99.603, "mean_coordination": 4.761, "mean_bond_length_angstrom": 2.066, "formation_energy_ev_per_atom": -1.617, "static_dielectric_constant": 15.398, "refractive_index": 2.256, "bulk_modulus_gpa": 95.097, "shear_modulus_gpa": 37.574, "electronic_dielectric_constant": 4.582, "hse06_gap_between_levels_at_gamma_ev": 1.949, "failures": [], "structure_from_the_learned_potential": {"cubic_cell_side_angstrom": 10.898, "positions_angstrom": {"In": [[0.85, 2.305, 10.725], [8.748, 9.029, 5.942], [7.758, 3.686, 5.7], [8.962, 0.975, 1.082], [5.146, 9.243, 6.95], [4.565, 8.809, 3.052], [3.842, 1.449, 1.715], [3.512, 10.231, 10.506], [7.519, 6.506, 2.521], [3.018, 7.13, 10.327], [2.011, 2.848, 6.67], [8.921, 9.756, 9.563], [4.168, 3.447, 10.113], [9.571, 9.292, 2.628], [6.165, 6.468, 5.409], [6.616, 0.603, 3.931], [2.863, 6.318, 5.447], [4.337, 5.338, 2.493]], "O": [[7.786, 5.385, 4.393], [7.755, 10.557, 2.354], [10.57, 5.151, 3.809], [10.725, 10.124, 5.443], [7.482, 10.852, 10.579], [5.534, 2.073, 2.83], [2.413, 5.724, 3.424], [2.037, 0.719, 0.678], [5.984, 0.26, 7.861], [1.432, 7.588, 6.417], [6.896, 5.215, 6.999], [9.129, 5.72, 1.36], [5.179, 10.155, 4.605], [0.086, 4.28, 7.126], [6.183, 5.1, 1.546], [0.658, 9.355, 8.601], [8.109, 0.032, 5.235], [4.787, 10.099, 1.419], [9.294, 2.71, 4.572], [3.271, 10.089, 6.699], [9.016, 10.403, 7.651], [3.857, 8.736, 9.098], [10.401, 0.414, 2.706], [5.044, 3.404, 8.134], [7.674, 5.397, 9.639], [9.129, 7.716, 9.116], [6.345, 2.176, 5.455], [2.952, 8.239, 4.188], [8.432, 2.919, 1.495], [7.069, 7.712, 0.704], [0.488, 3.033, 1.848], [1.374, 2.954, 4.592], [4.726, 4.916, 4.565], [10.344, 0.541, 10.459], [9.758, 8.957, 0.562], [6.349, 2.908, 10.418], [1.317, 6.598, 9.284], [3.663, 1.914, 5.782], [8.186, 2.668, 7.579], [9.513, 7.133, 6.558], [4.495, 5.667, 9.761], [8.681, 7.965, 3.892], [2.63, 0.476, 3.272], [2.051, 8.939, 0.462], [0.553, 1.615, 7.443], [6.915, 8.192, 6.632], [2.186, 3.295, 9.405], [4.368, 1.192, 10.436], [3.646, 7.068, 1.44], [0.662, 8.701, 2.97], [10.227, 3.458, 9.916], [5.765, 7.216, 3.469], [4.494, 7.023, 6.639], [3.661, 3.562, 1.334], [2.787, 4.799, 6.947]], "Zn": [[6.487, 3.183, 1.448], [5.073, 1.789, 7.088], [1.509, 10.224, 2.063], [4.563, 5.308, 7.739], [6.175, 1.082, 9.704], [1.011, 1.668, 3.203], [6.659, 9.578, 0.967], [1.366, 4.879, 8.516], [8.849, 4.331, 10.84], [9.586, 3.96, 2.634], [2.342, 8.764, 7.738], [0.015, 7.438, 7.986], [10.687, 3.902, 5.312], [9.035, 7.13, 0.049], [3.384, 0.106, 5.03], [0.113, 10.715, 7.34], [8.046, 6.568, 7.924], [2.003, 7.416, 2.512], [6.18, 6.133, 10.699], [10.062, 2.833, 8.112], [0.513, 9.708, 10.522], [1.348, 4.284, 3.005], [1.224, 8.885, 4.943], [4.768, 3.04, 4.604], [9.563, 6.392, 4.796], [9.821, 0.84, 4.669], [6.95, 3.819, 8.69], [7.716, 0.841, 7.039]]}}, "structure_relaxed_by_dft": {"cubic_cell_side_angstrom": 10.852, "positions_angstrom": {"In": [[0.87, 2.291, 10.699], [8.69, 8.994, 5.908], [7.826, 3.669, 5.717], [8.948, 0.97, 1.074], [5.11, 9.179, 6.967], [4.571, 8.765, 3.036], [3.832, 1.423, 1.687], [3.492, 10.154, 10.447], [7.494, 6.475, 2.519], [2.976, 7.069, 10.275], [2.132, 2.756, 6.734], [8.883, 9.703, 9.512], [4.117, 3.4, 10.036], [9.524, 9.27, 2.638], [6.135, 6.406, 5.422], [6.602, 0.619, 3.914], [2.814, 6.26, 5.389], [4.319, 5.313, 2.468]], "O": [[7.763, 5.327, 4.358], [7.725, 10.537, 2.34], [10.569, 5.125, 3.834], [10.712, 10.098, 5.425], [7.462, 10.814, 10.527], [5.508, 2.074, 2.799], [2.401, 5.736, 3.349], [2.022, 0.675, 0.649], [5.965, 0.216, 7.831], [1.417, 7.541, 6.377], [6.943, 5.168, 6.971], [9.136, 5.72, 1.39], [5.184, 10.109, 4.578], [10.503, 4.496, 7.172], [6.165, 5.076, 1.537], [0.701, 9.347, 8.57], [8.103, 0.041, 5.199], [4.76, 10.074, 1.407], [9.331, 2.718, 4.563], [3.258, 10.068, 6.696], [9.008, 10.342, 7.611], [3.873, 8.658, 9.046], [10.39, 0.418, 2.691], [4.951, 3.409, 8.041], [7.666, 5.354, 9.619], [9.137, 7.668, 9.091], [6.368, 2.203, 5.409], [2.949, 8.222, 4.169], [8.423, 2.921, 1.462], [7.053, 7.683, 0.696], [0.491, 2.999, 1.855], [1.444, 2.989, 4.632], [4.652, 4.903, 4.564], [10.3, 0.605, 10.359], [9.722, 8.98, 0.561], [6.281, 2.901, 10.348], [1.264, 6.512, 9.285], [3.707, 1.864, 5.742], [8.084, 2.598, 7.613], [9.476, 7.15, 6.514], [4.448, 5.608, 9.728], [8.621, 7.933, 3.874], [2.623, 0.486, 3.252], [2.039, 8.856, 0.461], [0.439, 1.704, 7.245], [6.861, 8.154, 6.591], [2.162, 3.152, 9.224], [4.328, 1.171, 10.35], [3.704, 7.057, 1.404], [0.641, 8.651, 2.947], [10.323, 3.586, 9.863], [5.74, 7.159, 3.477], [4.43, 6.955, 6.624], [3.593, 3.535, 1.292], [2.582, 4.783, 6.922]], "Zn": [[6.477, 3.168, 1.419], [5.135, 1.775, 7.029], [1.473, 10.202, 2.076], [4.371, 5.29, 7.72], [6.154, 1.069, 9.654], [1.023, 1.691, 3.271], [6.633, 9.545, 0.955], [1.078, 4.763, 8.549], [8.87, 4.338, 10.823], [9.529, 3.898, 2.728], [2.345, 8.692, 7.678], [0.034, 7.379, 7.939], [10.765, 3.932, 5.401], [9.053, 7.115, 0.073], [3.377, 0.06, 4.993], [0.146, 10.705, 7.325], [8.135, 6.445, 7.905], [2.019, 7.432, 2.435], [6.153, 6.107, 10.638], [9.938, 2.84, 8.113], [0.527, 9.707, 10.479], [1.345, 4.285, 2.967], [1.212, 8.84, 4.903], [4.77, 3.03, 4.56], [9.536, 6.362, 4.779], [9.831, 0.86, 4.703], [6.859, 3.839, 8.637], [7.697, 0.798, 7.012]]}}, "run_times": ["r²SCAN response to a field in our DFT code, 4 runs (101 atoms): 30 to 37 s each on one H100."]}